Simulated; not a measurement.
{"formula": "CuAlTeSe", "space_group": "Cc", "property": "infrared spectrum", "method": {"name": "r²SCAN, from the harmonic vibrations at Γ and the Born charges", "program": "dft", "known_error": "In our tests of r²SCAN on 200 measured infrared and Raman lines of 41 crystals, half of the frequencies were within 1.6% and nine in ten within 7%, soft ones worst, but no intensity was compared with a measurement."}, "notes": ["By symmetry, the optical modes are 10A′ + 11A″, seen in both Raman and infrared spectra.", "Only a few kinds of bond are examined in naming a mode's motion, so it may also stretch others.", "The lines are at their harmonic, transverse frequencies. Stability away from Γ wasn't calculated. Intensities are areas, averaged over directions and for a mole of the formula as it's written. A relative one has the largest as 100. Brackets give the direction of the field that is absorbed. Only the main shares of the kinetic energy are given.", "The values leave out spin–orbit coupling.", "The remaining notes are on the crystal's structure and ground state.", "r²SCAN puts Cu's and Ag's filled d levels too high, so such a compound's gap is typically 0.6 to 1.1 eV too narrow, and can close."], "caution": "Some of these results are doubtful; see the notes after them.", "structure": {"cell": {"a": 8.228, "b": 8.225, "c": 7.037, "beta": 124.99}, "sites": [["Cu", "4a", 0, 0.1375, 0], ["Al", "4a", 0.0245, 0.3869, 0.499], ["Te", "4a", 0.1355, 0.1218, 0.7498], ["Se", "4a", 0.1385, 0.3758, 0.2491]], "relaxed_in": "r²SCAN", "starting_structure": "a calculated one from the Open Quantum Materials Database"}, "values": {"infrared_active_lines": 21, "strongest_line_cm-1": 335, "its_intensity_km_per_mol": 239, "total_intensity_km_per_mol": 910, "highest_polar_longitudinal_frequency_cm-1": 363, "lines": [{"frequency_cm-1": 63, "symmetry": "A′ (⊥ b)", "relative_intensity": 0, "raman_active": true, "kinetic_energy": "Cu 50%, Te 29%, Se 19%"}, {"frequency_cm-1": 64, "symmetry": "A″ (∥ b)", "relative_intensity": 0, "raman_active": true, "kinetic_energy": "Cu 49%, Te 33%, Se 16%"}, {"frequency_cm-1": 86, "symmetry": "A′ (⊥ b)", "relative_intensity": 0, "raman_active": true, "kinetic_energy": "Te 40%, Cu 37%"}, {"frequency_cm-1": 90, "symmetry": "A″ (∥ b)", "relative_intensity": 0, "raman_active": true, "kinetic_energy": "Cu 53%, Te 26%"}, {"frequency_cm-1": 98, "symmetry": "A″ (∥ b)", "relative_intensity": 0, "raman_active": true, "kinetic_energy": "Te 48%, Cu 21%, Se 18%"}, {"frequency_cm-1": 100, "symmetry": "A′ (⊥ b)", "relative_intensity": 0, "raman_active": true, "kinetic_energy": "Se 44%, Te 21%, Al 18%"}, {"frequency_cm-1": 147, "symmetry": "A′ (⊥ b)", "relative_intensity": 2, "raman_active": true, "kinetic_energy": "Cu 62%, Te 35%"}, {"frequency_cm-1": 147, "symmetry": "A″ (∥ b)", "relative_intensity": 2, "raman_active": true, "kinetic_energy": "Cu 66%, Te 26%"}, {"frequency_cm-1": 154, "symmetry": "A″ (∥ b)", "relative_intensity": 0, "raman_active": true, "kinetic_energy": "Te 58%, Se 29%"}, {"frequency_cm-1": 163, "symmetry": "A′ (⊥ b)", "relative_intensity": 1, "raman_active": true, "kinetic_energy": "Se 69%, Te 21%"}, {"frequency_cm-1": 166, "symmetry": "A′ (⊥ b)", "relative_intensity": 4, "raman_active": true, "kinetic_energy": "Cu 48%, Te 46%"}, {"frequency_cm-1": 171, "symmetry": "A″ (∥ b)", "relative_intensity": 3, "raman_active": true, "kinetic_energy": "Se 39%, Cu 38%, Te 20%", "motion": "stretches Cu–Se"}, {"frequency_cm-1": 173, "symmetry": "A″ (∥ b)", "relative_intensity": 2, "raman_active": true, "kinetic_energy": "Se 54%, Cu 33%", "motion": "stretches Cu–Se"}, {"frequency_cm-1": 183, "symmetry": "A″ (∥ b)", "relative_intensity": 0, "raman_active": true, "kinetic_energy": "Se 72%, Te 20%"}, {"frequency_cm-1": 184, "symmetry": "A′ (⊥ b)", "relative_intensity": 10, "raman_active": true, "kinetic_energy": "Se 62%, Cu 36%", "motion": "stretches Cu–Se"}, {"frequency_cm-1": 296, "symmetry": "A′ (⊥ b)", "relative_intensity": 84, "raman_active": true, "kinetic_energy": "Al 83%, Te 17%"}, {"frequency_cm-1": 311, "symmetry": "A″ (∥ b)", "relative_intensity": 22, "raman_active": true, "kinetic_energy": "Al 82%", "motion": "stretches Al–Se"}, {"frequency_cm-1": 322, "symmetry": "A′ (⊥ b)", "relative_intensity": 55, "raman_active": true, "kinetic_energy": "Al 77%, Se 22%", "motion": "stretches Al–Se"}, {"frequency_cm-1": 325, "symmetry": "A″ (∥ b)", "relative_intensity": 73, "raman_active": true, "kinetic_energy": "Al 89%"}, {"frequency_cm-1": 335, "symmetry": "A′ (⊥ b)", "relative_intensity": 100, "raman_active": true, "kinetic_energy": "Al 85%", "motion": "stretches Al–Se"}, {"frequency_cm-1": 352, "symmetry": "A″ (∥ b)", "relative_intensity": 22, "raman_active": true, "kinetic_energy": "Al 88%", "motion": "stretches Al–Se"}]}, "ground_state": {"method": "r²SCAN", "program": "dft", "energy_above_hull_meV_per_atom": 16, "magnetic_order": "none"}, "notes_on_the_results": {"notes": ["The second strongest line, at 296 cm⁻¹, is 84% as strong as the strongest, so a small error could make them change places.", "The Born charges, as means over directions and each element's atoms, are 0.82 for Cu, 2.50 for Al, −1.41 for Te and −1.92 for Se. A line's dipole needn't follow from the mean Born charges, since their principal values run from −2.01 to −0.91 for Te and from −2.64 to −1.37 for Se."]}, "run_times": {"this_property": ["r²SCAN DFPT Γ-point phonons, permittivity and Born charges with their ground state (8 atoms, 75 k-points, 320-point k-mesh for the density and further k-points of its own for the field's response): 83 s on 16 vCPUs (AMD EPYC)."]}}